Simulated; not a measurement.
{"formula": "K2CoO2", "space_group": "P2_1/c", "property": "band gap", "method": {"name": "HSE06, without phonons or spin–orbit coupling", "program": "dft", "known_error": "In our tests on 44 magnetic insulators of 3d metals, HSE06 missed the measured gap, mostly an edge of absorption, by 0.7 eV on average, and was usually too wide."}, "notes": ["Excitations within a partly filled d shell can absorb light far below this gap.", "The remaining notes are on the crystal's structure and ground state.", "r²SCAN+U can choose the wrong magnetic order, or give one to a crystal that really has none."], "caution": "The crystal's structure or ground state is in some doubt; see the notes after the results.", "structure": {"cell": {"a": 6.532, "b": 9.474, "c": 6.896, "beta": 116.74}, "sites": [["K", "4e", 0.2172, 0.0851, 0.3968], ["K", "4e", 0.2508, 0.7375, 0.6392], ["Co", "4e", 0.3025, 0.0677, 0.9045], ["O", "4e", 0.0447, 0.1518, 0.7253], ["O", "4e", 0.4885, 0.0175, 0.1962]], "relaxed_in": "r²SCAN+U (U = 2.3 eV on Co)", "starting_structure": "a calculated one from the Materials Project"}, "values": {"band_gap_eV": 3.65, "gap_type": "direct", "valence_top_at": "Γ", "conduction_bottom_at": "Γ", "least_direct_gap_eV": 3.65, "sizes_of_the_largest_moments_within_atomic_spheres_μB": {"Co": 2.34, "O": 0.19}}, "ground_state": {"method": "r²SCAN+U", "program": "dft", "energy_above_hull_meV_per_atom": 7, "band_gap_eV": 2.68, "magnetic_order": "antiferromagnetic"}, "notes_on_the_results": {"notes": ["The remaining notes are on the crystal's structure and ground state.", "The lowest calculated mixture of competing phases rests on the fitted energy of Co, with which that metal's compounds are usually off by 0.1 eV for each of its atoms, and seldom by over 0.3. Alloys and other metal-rich compounds of Co are left out in r²SCAN+U, and one of them might lower the mixture."]}, "run_times": {"this_property": ["HSE06 single point with band energies (20 atoms, 24 k-points, bands at 4 k-points, spin-polarised): 2.2 min on 16 vCPUs (AMD EPYC)."]}}